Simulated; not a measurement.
{"formula": "C16H34N6O4S2", "space_group": "P-1", "property": "Bader charges", "method": {"name": "r²SCAN+rVV10, with Bader's analysis of the density", "program": "our DFT code", "known_error": "In our tests on over 100 crystals, our DFT code's and VASP's mean charges of an element differed by 0.01 e in the median, and by about 0.3 e at most, in perchlorates, where our DFT code's match a calculation with all the electrons."}, "notes": ["Sites are numbered by element in the order of the structure's list, and are given only where an element's atoms differ by 0.05 e or more.", "A Bader charge is not an oxidation state: in a salt it's usually smaller, and in an alloy it also counts how the atoms share the space.", "Our own script averages the atoms' charges, and gives any maximum of the density on a bond between two like atoms of a non-metal or metalloid to those atoms.", "The remaining notes are on the crystal's structure and ground state.", "In a crystal of molecules, the gap in r²SCAN+rVV10 was typically 35 to 45% narrower than by G₀W₀ in our tests."], "values": {"mean_charges_e": {"C": 0.43, "H": 0.12, "O": -1.13, "N": -1.02, "S": -0.13}, "charges_of_unlike_sites_e": {"C1": 0.49, "C2": -0.05, "C3": 0.69, "C4": 0.49, "C5": 0.5, "C6": 0.49, "C7": -0.03, "C8": 0.87, "H1": 0.04, "H2": 0.03, "H3": 0.04, "H4": 0.04, "H5": 0.05, "H6": 0.07, "H7": 0.04, "H8": 0.5, "H9": 0.03, "H10": 0.05, "H11": 0.05, "H12": 0.03, "H13": 0.02, "H14": 0.05, "H15": 0.02, "H16": 0.48, "H17": 0.47, "N1": -0.91, "N2": -0.84, "N3": -1.31}, "mean_basin_volumes_Å3": {"C": 7.9, "H": 5.8, "O": 12.6, "N": 14.2, "S": 30.6}}, "structure": {"cell": {"a": 7.476, "b": 8.329, "c": 9.864, "alpha": 117.21, "beta": 97.56, "gamma": 99.93}, "sites": [["C", "2i", 0.0599, 0.1992, 0.4642], ["C", "2i", 0.0784, 0.6993, 0.9153], ["C", "2i", 0.2159, 0.8497, 0.0624], ["C", "2i", 0.2524, 0.7795, 0.5813], ["C", "2i", 0.2525, 0.2963, 0.4698], ["C", "2i", 0.255, 0.5827, 0.4693], ["C", "2i", 0.262, 0.8093, 0.1932], ["C", "2i", 0.3322, 0.2151, 0.9782], ["H", "2i", 0.03, 0.2468, 0.1224], ["H", "2i", 0.0409, 0.2586, 0.5843], ["H", "2i", 0.0474, 0.0493, 0.4181], ["H", "2i", 0.0113, 0.5858, 0.9328], ["H", "2i", 0.1189, 0.5078, 0.3852], ["H", "2i", 0.148, 0.642, 0.8191], ["H", "2i", 0.1336, 0.7788, 0.2293], ["H", "2i", 0.1665, 0.9484, 0.8544], ["H", "2i", 0.2695, 0.8689, 0.5274], ["H", "2i", 0.2739, 0.2534, 0.3515], ["H", "2i", 0.3143, 0.6841, 0.1521], ["H", "2i", 0.3523, 0.2527, 0.5289], ["H", "2i", 0.363, 0.5816, 0.4037], ["H", "2i", 0.3677, 0.8414, 0.6858], ["H", "2i", 0.3674, 0.9256, 0.2926], ["H", "2i", 0.4737, 0.5371, 0.8772], ["H", "2i", 0.494, 0.307, 0.1962], ["O", "2i", 0.0823, 0.7788, 0.6325], ["O", "2i", 0.2921, 0.4945, 0.5603], ["N", "2i", 0.2523, 0.0468, 0.9618], ["N", "2i", 0.2976, 0.0114, 0.0832], ["N", "2i", 0.4542, 0.3406, 0.1127], ["S", "2i", 0.2691, 0.2602, 0.8302]], "relaxed_in": "r²SCAN+rVV10", "starting_structure": "a measured one from the Crystallography Open Database"}, "ground_state": {"method": "r²SCAN+rVV10", "program": "our DFT code", "energy_above_hull_meV_per_atom": 197, "magnetic_order": "none"}, "notes_on_the_results": {"notes": ["The remaining notes are on the crystal's structure and ground state.", "Its volume ends 7% smaller than in the measured structure from which it began. The calculation leaves out thermal and zero-point expansion."]}, "run_times": {"this_property": ["Our DFT code, r²SCAN+rVV10 single point with Bader charges (62 atoms, 96 k-points): 46 s on 16 vCPUs (AMD EPYC)."]}}